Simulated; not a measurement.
{"formula": "Fe3CrSn2(PO4)6", "space_group": "R3", "property": "orbital make-up of the electronic states", "method": {"name": "r²SCAN+U (U = 2.5 eV on Fe and 1 eV on Cr), with Löwdin's projections of the states", "program": "our DFT code", "known_error": "In our tests on eleven compounds of Cr to Ni, VASP's U, which acts on other orbitals than our DFT code's, gave the d states 1 to 9 points more of the valence edge, in one made the lowest empty state another band's, and moved the d states' centre up by up to 0.4 eV and the anion's p down by up to 0.6 in the five where those were compared, while another choice of orbitals often changes a share by 10 to 60% of itself."}, "notes": ["Our DFT code projects the states on free atoms' orbitals, made orthogonal by Löwdin's method, and our own script averages over energy, so counts and shares are approximate.", "A shell's centre is the mean energy of the middle 80% of its filled states, over all its element's atoms, and its marks are the means around their 10% and 90% points. Its count includes its share of the bonds, so a formally empty shell has one too.", "Energies are from the valence-band top, and states are counted down to −12 eV, or −17 for Sn 5s. A shell may have gaps between its marks, so its centre is a mean and needn't be a level. Weight in a distant band can pull a mark far out, and the centre too.", "The U lowers the filled states of the shell that it acts on and raises the empty ones, so these figures depend on its size.", "The shares of the highest filled and the lowest empty state are means over any states that are degenerate with them. Those within 0.3 eV can differ, since a flatter band nearby can outweigh that state.", "The rest of the states lies in shells that aren't named, such as most elements' outer s, or in no orbital, as between the atoms. Most metals' empty p shells aren't projected on, so their neighbours' counts and shares take in part of that weight.", "These states are calculated without spin–orbit coupling, which would split Sn 5p.", "The remaining notes are on the crystal's structure and ground state.", "In our tests on oxides, the gap in r²SCAN with a U missed measured ones by 0.5 eV on average, and was about as often too wide as too narrow.", "r²SCAN+U can choose the wrong magnetic order, or give one to a crystal that really has none."], "caution": "Some of these results are doubtful; see the notes after them.", "structure": {"cell": {"a": 8.603, "c": 21.313}, "sites": [["Fe", "3a", 0, 0, 0], ["Fe", "3a", 0, 0, 0.2033], ["Fe", "3a", 0, 0, 0.5064], ["Cr", "3a", 0, 0, 0.712], ["Sn", "3a", 0, 0, 0.3549], ["Sn", "3a", 0, 0, 0.8558], ["P", "9b", 0.0382, 0.6613, 0.7669], ["P", "9b", 0.0469, 0.3737, 0.2761], ["O", "9b", -0.0103, 0.1922, 0.5482], ["O", "9b", 0.0025, 0.8067, 0.0422], ["O", "9b", 0.0002, 0.8166, 0.7699], ["O", "9b", 0.0382, 0.1847, 0.2819], ["O", "9b", 0.1325, 0.6615, 0.8278], ["O", "9b", 0.1422, 0.4742, 0.3341], ["O", "9b", 0.1485, 0.4799, 0.6056], ["O", "9b", 0.1857, 0.7025, 0.095]], "relaxed_in": "r²SCAN+U (U = 2.5 eV on Fe and 1 eV on Cr)", "starting_structure": "a calculated one from the Materials Project"}, "values": {"filled_shells": {"Fe 3d": {"electrons_per_atom": 5.6, "centre_eV": -7.32, "lower_mark_eV": -9.3, "upper_mark_eV": -3.4}, "Cr 3d": {"electrons_per_atom": 4.0, "centre_eV": -3.07, "lower_mark_eV": -7.3, "upper_mark_eV": -0.9}, "Sn 5s": {"electrons_per_atom": 1.3, "centre_eV": -4.9, "lower_mark_eV": -10.9, "upper_mark_eV": -0.1}, "Sn 5p": {"electrons_per_atom": 0.9, "centre_eV": -6.38, "lower_mark_eV": -10.2, "upper_mark_eV": -3.4}, "P 3p": {"electrons_per_atom": 1.0, "centre_eV": -6.68, "lower_mark_eV": -8.7, "upper_mark_eV": -3.8}, "O 2p": {"electrons_per_atom": 5.1, "centre_eV": -4.55, "lower_mark_eV": -8.4, "upper_mark_eV": -2.1}}, "shares_within_0.3_eV_of_the_valence_band_top_percent": {"O 2p": 44, "Sn 5s": 43, "Cr 3d": 2, "Fe 3d": 1, "P 3p": 1, "the rest": 7}, "shares_within_0.3_eV_of_the_conduction_band_bottom_percent": {"Fe 3d": 86, "O 2p": 10, "Sn 5s": 2, "P 3p": 1, "the rest": 2}, "shares_of_the_highest_filled_state_percent": {"O 2p": 48, "Sn 5s": 41, "Cr 3d": 3, "P 3p": 1, "the rest": 6}, "shares_of_the_lowest_empty_state_percent": {"Fe 3d": 76, "O 2p": 11, "Sn 5s": 8, "P 3p": 1, "the rest": 4}, "other_spins_edge_below_the_valence_band_top_eV": 0.06, "other_spins_edge_above_the_conduction_band_bottom_eV": 0.46, "top_and_bottom_have_opposite_spins": false}, "ground_state": {"method": "r²SCAN+U", "program": "our DFT code", "energy_above_hull_meV_per_atom": 88, "magnetic_order": "ferrimagnetic"}, "notes_on_the_results": {"notes": ["What a shell has below the lowest energy that is counted, as in the 2s bands of N, O and F, is left out, so its count can be short. That limit may run through a band here, so the marks and centres of Sn 5p may depend on it."]}, "run_times": {"this_property": ["Our DFT code, r²SCAN+U single point with density of states (36 atoms, 4×4×4 k-mesh, 8×8×8 k-mesh for the density of states, spin-polarised): 3.7 min on 16 vCPUs (AMD EPYC)."]}}